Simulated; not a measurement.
{"property": "core-level binding energies and their shifts (XPS)", "surface": "bare RuAl(110)", "species": "O2 (oxygen), adsorbed whole. 2 of its O are each bonded to 1 Ru of the surface.", "structure_from": "r²SCAN+rVV10 in our DFT code relaxed it, after a search with a learned potential. It's the lowest structure found in which the adsorbate stays whole, but the search also met a lower product of a reaction. In that functional it lies at -2.13 eV from the clean slab and the free adsorbate.", "series": ["Core levels after adsorption of light diatomic gases on bare RuAl(110), changing the molecule", "Core levels after adsorption of oxidants on bare RuAl(110), changing the oxidant", "Core levels after adsorption of O2 on bare silicides and aluminides, changing the compound"], "slab": "The slab was cut from the bulk crystal, with 4 atomic layers. The lowest 2 are held at the bulk's places. Here its cell has 32 Ru, 32 Al and 2 O in all, on 1.00 nm², which makes 1.00 of the added species per nm².", "definition": "A binding energy is the energy that takes one electron out of that atom's core shell, with the other electrons relaxed and the nuclei held, as in the main line of an X-ray photoelectron spectrum (XPS). It counts from the Fermi level. For a shift from a gas, the clean face's work function is added. A shift is this line less the other, so that a positive one is a higher binding energy. Its initial-state part is the change in the depth of the shell's Kohn–Sham level without a hole, and its final-state part is the rest, which is negative where the hole is better screened. Satellites, multiplets and vibrations are left out.", "method": "Plane-wave PAW DFT in VASP 6.6.1, in r²SCAN, RPBE and PBEsol, all on that one structure, with a cutoff of 450 eV, real-space projectors, Gaussian smearing of 0.15 eV, a Γ-centred 3×3 mesh, and the Coulomb kernel cut off across the vacuum. The PAW files are Ru, Al_GW and O. Each energy is the difference of two self-consistent total energies, with and without the hole (ΔSCF). The hole is spherical and has no spin, and the rest of the core is frozen. The runs have no spin. The electron goes to the Fermi level. Our own classical correction, for a charge and its mirror image with the calculated dipole, takes out the repulsion of the hole's periodic images. Charges are Bader's, from critic2, and count the hole's own. They're only a rough guide to a shift, since a hole makes its atom's basin swell, and the border between two atoms of one element moves easily. So a species' gain of Bader electrons overstates what the hole draws from the slab, most of all where its atom is bonded to the surface. A bond here is a distance within about 0.4 Å of the sum of two covalent radii.", "scale": "The calculation gives only differences, so each functional is made to match one measured line of each element, which no shift depends on: O 1s at 539.9 eV in H2O gas (as given by Ozaki et al., 2016); Ru 3d5/2 at 280 eV from the Fermi level in ruthenium (as given by the X-Ray Data Booklet); Al 2p3/2 at 72.7 eV from the Fermi level in aluminium (as given by Preobrajenski et al., 2021).", "known_errors": "Our lab check was on faces of metals, clean and with atoms or small molecules. r²SCAN missed 19 measured shifts of the substrate's own top atoms by 0.07 eV on average, or 20% of their mean size (RPBE by 0.06 eV and PBEsol by 0.06 eV), and by 0.1 at most, and had the right sign in 15 of the 15 of 0.2 eV or more. It missed 34 binding energies by 0.20 eV on average, or 0.05% (RPBE by 0.26 eV and PBEsol by 0.27 eV), and by 0.7 at most. In a change of those from one species or surface to another it missed by 0.29 eV, or 23% of the changes' mean size. That met our own marks. It had no case like this one, with such a species on this sort of substrate, so these values' errors may be larger. The scale of Ru and Al is set in a metallic crystal, and carries over to other materials less well. On such scales r²SCAN's binding energies of gases were off from measurements by -0.1 to +0.1 eV for Sn, -1.2 to -0.3 eV for Ti, -1.1 to -0.3 eV for Cr, +0.3 to +0.4 eV for Fe and +0.2 to +0.9 eV for Co (at most 0.3%), and no other element was tested. A distance between such a line and another element's has that error too, and shifts between like compounds should be surer. On the molecules by which we chose the PAW files, r²SCAN's shifts differed on average from those of all-electron PySCF, whose whole core relaxes, by 0.03 eV for O (2%; 8 molecules; 0.05 eV in the final-state part alone), 0.34 eV for Ru (5%; 3 molecules; 0.07 eV in the final-state part alone) and 0.15 eV for Al (6%; 6 molecules; 0.09 eV in the final-state part alone). In tests on Al, Cu or Ru, a line moved by 0.02 eV on average and 0.07 at most with the holes twice as far apart, at the same coverage (6 holes, in PBEsol); by 0.01 eV on average and 0.02 at most with a finer k-mesh (6 holes, in PBEsol); by 0.04 eV on average and 0.14 at most with a cutoff of 600 eV and exact projectors (6 holes, in r²SCAN). At the top of a tall species the holes' distance moved one by 0.11 eV. No thicker slab of a metal was tested. No shift of a surface species from a free molecule was checked against measurements, and such a one also has the error of the face's vacuum level. The lines are for this coverage, and include the field of the species in the other cells. In three PBEsol tests outside metals, a quarter of the coverage moved a line by 0.14 to 0.37 eV, or 14 to 27% of the species' change to the vacuum level. A line also depends on its structure: bonds 0.02 Å shorter moved one molecule's Hf 4f by 0.22 eV.", "substrate": {"about": "Its own lines are of a hole in a supercell of 128 atoms of the bulk crystal, at the slab's calculated lattice. The scales' crystals have lattices of their own, so even a pure metal's line can differ a little from the one that sets its scale.", "binding_energy_eV": {"Ru 3d5/2": {"r²SCAN": 278.67, "RPBE": 278.71, "PBEsol": 278.68}, "Al 2p3/2": {"r²SCAN": 71.62, "RPBE": 71.71, "PBEsol": 71.67}}, "clean_face's_work_function_eV": {"r²SCAN": 4.75, "RPBE": 4.58, "PBEsol": 4.8}, "work_function_with_the_species_in_r²SCAN_eV": 5.14}, "lines": [{"line": "O 1s", "atom": "O1", "which_is": "O in O2, bonded to O, and to Ru of the surface", "atoms_like_it_with_itself": 2, "bond_lengths_ang": {"O": [1.38], "surface Ru": [1.93]}, "height_over_the_clean_face's_outermost_heavy_atom_ang": 1.9, "binding_energy_eV": {"r²SCAN": 530.84, "RPBE": 530.96, "PBEsol": 531.15}, "shifts": [{"from": "free H2O's O bonded to 2 H", "eV": {"r²SCAN": -4.31, "RPBE": -4.36, "PBEsol": -3.95}, "initial-state_part_in_r²SCAN_eV": 2.21, "final-state_part_in_r²SCAN_eV": -6.52}], "in_r²SCAN": {"bader_charge_without_and_with_the_hole_e": [-0.38, -0.31], "species'_gain_of_bader_electrons_with_the_hole": 0.85, "correction_for_the_hole's_images_already_included_eV": 0.0}}, {"line": "Ru 3d5/2", "atom": "Ru2", "which_is": "surface Ru bonded to 6 Al and 4 Ru, and to O of the species", "atoms_like_it_with_itself": 2, "bond_lengths_ang": {"Al": [2.61, 2.62, 2.62, 2.62, 2.63, 2.77], "Ru": [2.86, 3.0, 3.07, 3.08], "species O": [1.93]}, "height_over_the_clean_face's_outermost_heavy_atom_ang": 0.2, "binding_energy_eV": {"r²SCAN": 279.29, "RPBE": 279.27, "PBEsol": 279.26}, "shifts": [{"from": "the substrate's own line", "eV": {"r²SCAN": 0.62, "RPBE": 0.57, "PBEsol": 0.57}, "initial-state_part_in_r²SCAN_eV": 0.72, "final-state_part_in_r²SCAN_eV": -0.1}], "in_r²SCAN": {"bader_charge_without_and_with_the_hole_e": [-1.14, -1.09], "correction_for_the_hole's_images_already_included_eV": 0.0}}], "agreement_of_the_functionals": {"shifts_whose_sign_they_agree_on": 2, "shifts_whose_sign_they_disagree_on": 0, "their_mean_span": "0.23 eV, or 9% of the shifts' mean size"}, "clean_face's_top_atoms'_binding_energies_in_r²SCAN_eV": ["Ru bonded to 6 Al and 4 Ru, 0.0 Å deep: 278.53", "Ru bonded to 8 Al and 6 Ru, 2.1 Å deep: 278.81"], "structure": {"about": "In Å, with z along the outward normal. The atoms with lines are numbered, and the rest of the species and the slab's nearest atoms follow.", "cell_ang": [[11.907, 0.0, 0.0], [-5.954, 8.42, 0.0], [0.0, 0.0, 19.0]], "atoms": ["O1 0.00 0.00 0.00", "Ru2 0.74 0.00 -1.78", "O -1.38 0.01 0.00", "Ru -2.12 0.01 -1.78", "Al 2.28 -2.10 -1.96", "Al -0.69 -2.18 -2.01", "Al -0.69 2.19 -2.01", "Al 2.27 2.11 -1.96", "Al -0.69 0.00 -4.00", "Al 2.30 0.00 -4.07", "Ru 3.73 0.01 -1.96", "Ru 0.80 -2.09 -4.03", "Ru 0.80 2.10 -4.04"]}, "run_times": ["the ground state of a slab in VASP, in PBEsol and then RPBE and then r²SCAN (66 atoms): 603 s on 16 vCPUs (Intel Xeon).", "a core hole of a slab in VASP, in PBEsol and then RPBE and then r²SCAN, 2 runs (66 atoms): 742 to 913 s each on 16 vCPUs (AMD EPYC)."]}